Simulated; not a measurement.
{"material": "amorphous SiO₂/largely crystalline HfO₂ with an oxide layer of 50% Li and 50% Sc", "family": "dipole layers between amorphous silica and largely crystalline hafnia", "design": {"dopant": "Sc", "codopant": "Li", "share": 50}, "added_cations_1e14_per_cm2": {"Li": 3.63, "Sc": 3.63}, "method": "Learned potentials made this structure. NEP89 quenched the two films, and PET-MAD relaxed them, and then, with every mass set to 25 u, melted the middle of the stack at 5000 K, held it at 3200 K for 4.5 ps, cooled it to 1400 K in 9 ps and then to 100 K, and relaxed it. r²SCAN at 500 eV (PAW, Γ point, dipole correction) then relaxed it for up to 12 steps, towards 0.12 eV/Å. Atoms tagged 0 stayed where the potentials put them, and those tagged 2 moved as one body. The undoped stacks' and crystalline oxides' values were calculated beforehand in the DFT code, with the same PAW files. A threshold shift is the vacuum step of a blank, which is the same stack with a layer of HfO₂, less this stack's.", "check_against_measurements": "This method missed its check: for six elements, differences between mean shifts were 0.32 V off, where 0.25 was allowed and predicting no change gives 0.44. That supports a large change's direction, and not its size. The other quantities are unchecked. No measured shift was compared for Li. Measured with Sc alone, in other stacks: −0.05 V for a whole film of its oxide, with fixed charge taken out (Adachi et al., ECS Transactions 11(4), 157, 2007).", "limits": "There is no silicon channel, gate metal or fixed charge, and the layer was put at the interface by hand. The potentials have no explicit long-range electrostatics. PET-MAD's energies favour large dipoles more than r²SCAN's do, so it probably exaggerates differences between layers. The slab's free faces can set its gap. The melt's height is fixed by an assumed volume for each oxide, which the added thickness mostly repeats.", "note": "This is one small glass. Its step scatters from glass to glass by 0.6 to 1.2 V, depending on the layer, so only the mean of many is a prediction. A state's shares are as the DFT code divides it among the atoms, and another division would give other shares.", "zero_of_the_shifts": "The blank only adds HfO₂ to HfO₂, which should shift nothing, yet its vacuum step lies 0.26 ± 0.05 V from that of the stack with no layer, for an unknown cause. So the zero of these shifts is unsure by about that much, and those from the blank were mostly more negative than the measured ones.", "threshold_shift_of_all_cells_V": {"mean": -0.654, "standard_error": 0.082, "cells": 128, "mean_from_the_stack_with_no_layer": -0.389}, "r2SCAN": {"vacuum_step_hafnia_less_silica_eV": -0.838, "slab_gap_eV": 3.805, "highest_filled_state_shares": {"Si": 0.0, "O": 0.94, "Hf": 0.03, "Sc": 0.01, "Li": 0.02}, "lowest_empty_state_shares": {"Si": 0.0, "O": 0.43, "Hf": 0.54, "Sc": 0.03, "Li": 0.0}, "threshold_shift_V": -0.554, "largest_force_left_eV_per_angstrom": 0.082, "dopants": {"Li": {"effective_coordination_number": 2.77, "oxygen_bond_angstrom": 1.909, "share_of_its_oxygens_on_Si": 0.25, "share_of_its_oxygens_on_Hf": 0.75}, "Sc": {"effective_coordination_number": 4.83, "oxygen_bond_angstrom": 2.076, "share_of_its_oxygens_on_Si": 0.06, "share_of_its_oxygens_on_Hf": 0.89}}, "Si_O_Si_bridges": 46, "oxygens_on_one_Si": 4, "O_O_bonds": 0}, "structure_from_the_learned_potentials": {"cell_angstrom": [10.5, 10.5, 28.0], "elements": "Si O O O O O O O O O Si Si O Si O O O O O Si O O Si Si Si O O Si O O O O O Si Si Si Si O O O Si O Si O O Si O Si O O O O O O O Si Si O O Si O Si Si O O Si O O O O O Si Hf Hf O Hf Hf O O O Hf O Hf O O O O O O O O O O O Hf Hf O O O O O O O O O O O Hf O O O Hf O Hf Hf O Hf O O Hf O Hf Hf O O Hf O O Hf O O Hf Hf O Hf O O O Hf O Hf O O Hf O Sc O Li Li O O Sc O Li O O O Sc Li Sc", "tags": "0100100000001111101000011001101000111101010101101010101100100110000111101112121222122222222111221122211212211212121112121222111221112121111212211111111111111111", "positions_angstrom": [[1.001, 0.464, 6.209], [0.951, 9.39, 9.932], [0.733, 9.462, 5.582], [10.414, 1.648, 5.868], [2.724, 8.943, 11.947], [9.079, 9.995, 8.546], [3.467, 5.588, 7.421], [7.79, 6.24, 5.221], [2.524, 7.428, 5.596], [0.857, 7.606, 7.534], [3.625, 1.691, 6.673], [9.263, 5.832, 5.804], [9.541, 2.186, 12.198], [4.107, 9.067, 12.782], [7.005, 1.251, 12.218], [7.516, 3.885, 12.075], [7.076, 6.518, 11.564], [1.061, 4.887, 7.77], [0.814, 0.211, 12.185], [0.24, 6.236, 8.164], [2.949, 3.075, 7.159], [9.174, 3.035, 7.9], [0.988, 7.881, 5.931], [7.961, 5.227, 11.275], [2.379, 4.191, 11.204], [4.939, 6.402, 5.273], [7.831, 2.153, 5.843], [0.41, 1.659, 11.511], [0.124, 6.534, 9.718], [4.55, 7.909, 7.353], [4.957, 1.514, 10.527], [6.599, 3.22, 7.9], [0.977, 0.293, 7.815], [2.572, 4.368, 8.034], [8.015, 2.382, 11.672], [0.051, 10.478, 9.08], [0.214, 6.418, 11.324], [7.35, 8.93, 10.387], [10.41, 6.859, 5.211], [5.315, 8.198, 12.136], [3.802, 6.824, 6.388], [7.938, 2.28, 10.055], [9.294, 2.764, 6.277], [8.003, 4.81, 9.68], [5.089, 1.95, 6.005], [6.286, 7.778, 10.92], [2.692, 4.15, 9.609], [7.906, 3.385, 8.878], [1.582, 2.784, 11.541], [3.947, 0.714, 7.906], [4.654, 0.105, 12.85], [9.305, 6.053, 7.428], [0.025, 1.312, 9.971], [6.349, 5.993, 7.383], [1.446, 5.45, 11.679], [5.369, 1.39, 12.12], [7.565, 9.588, 8.877], [6.233, 4.165, 5.446], [0.363, 7.911, 11.977], [6.339, 5.727, 5.776], [6.504, 0.295, 8.651], [4.954, 0.406, 9.25], [1.207, 9.254, 11.557], [2.498, 0.951, 5.761], [7.126, 8.416, 7.858], [6.422, 2.822, 6.314], [9.533, 4.225, 5.551], [9.416, 5.649, 11.85], [5.576, 7.1, 9.629], [3.772, 4.582, 11.889], [4.413, 9.546, 9.808], [5.906, 7.376, 8.088], [1.839, 2.792, 18.709], [7.024, 5.357, 17.619], [5.732, 5.695, 14.318], [8.786, 6.992, 22.36], [5.332, 8.057, 18.671], [1.782, 8.247, 20.776], [1.687, 9.2, 16.968], [1.785, 0.272, 20.97], [3.535, 9.659, 21.26], [5.285, 8.247, 20.778], [4.323, 4.38, 13.745], [0.038, 5.843, 22.784], [3.535, 3.036, 22.731], [8.785, 5.52, 20.974], [0.035, 8.282, 22.732], [5.283, 2.996, 20.774], [7.031, 3.035, 22.73], [7.034, 8.285, 22.735], [3.536, 0.596, 22.784], [3.794, 1.601, 18.774], [3.419, 4.324, 19.139], [0.339, 3.936, 15.75], [3.535, 4.408, 21.259], [0.035, 9.657, 21.262], [3.292, 5.763, 15.295], [0.008, 1.034, 15.553], [0.036, 3.034, 22.729], [7.034, 0.595, 22.789], [1.785, 2.997, 20.774], [8.872, 9.436, 17.126], [4.95, 9.133, 17.011], [3.536, 5.845, 22.787], [3.511, 9.169, 19.131], [8.784, 8.247, 20.778], [5.287, 0.271, 20.97], [1.607, 2.308, 15.477], [3.115, 0.872, 15.363], [5.284, 5.522, 20.971], [0.023, 6.888, 18.535], [7.034, 9.658, 21.264], [1.808, 1.231, 17.416], [1.786, 6.992, 22.358], [5.604, 2.481, 18.492], [8.569, 4.145, 17.15], [0.054, 0.149, 17.284], [8.784, 0.271, 20.975], [7.337, 1.512, 18.326], [5.286, 1.742, 22.358], [6.98, 4.068, 19.19], [8.785, 1.743, 22.359], [5.284, 6.992, 22.36], [7.033, 5.846, 22.784], [2.518, 3.543, 16.928], [3.609, 0.241, 17.183], [6.889, 9.326, 18.916], [0.036, 0.595, 22.785], [1.786, 1.744, 22.358], [0.023, 9.378, 19.148], [5.395, 1.168, 16.749], [1.648, 8.123, 18.724], [7.034, 4.408, 21.259], [0.244, 4.19, 18.864], [0.036, 4.408, 21.259], [5.461, 3.983, 17.108], [7.074, 6.818, 19.039], [6.924, 8.811, 15.374], [8.788, 8.005, 18.607], [1.788, 5.522, 20.968], [10.235, 5.326, 17.011], [3.531, 8.286, 22.73], [8.784, 2.997, 20.776], [3.729, 5.091, 17.227], [2.73, 6.819, 17.658], [5.512, 7.482, 15.144], [5.064, 2.554, 13.214], [2.995, 9.122, 8.782], [1.385, 5.006, 14.62], [10.338, 1.608, 18.652], [5.359, 6.57, 17.157], [2.28, 7.52, 15.668], [8.526, 6.669, 16.938], [4.733, 1.267, 14.677], [0.596, 6.642, 15.602], [2.555, 3.479, 14.152], [3.82, 8.425, 14.262], [6.833, 10.19, 16.929], [8.641, 8.13, 15.633], [8.814, 2.836, 18.7]]}, "structure_after_r2SCAN": {"cell_angstrom": [10.5, 10.5, 28.0], "elements": "Si O O O O O O O O O Si Si O Si O O O O O Si O O Si Si Si O O Si O O O O O Si Si Si Si O O O Si O Si O O Si O Si O O O O O O O Si Si O O Si O Si Si O O Si O O O O O Si Hf Hf O Hf Hf O O O Hf O Hf O O O O O O O O O O O Hf Hf O O O O O O O O O O O Hf O O O Hf O Hf Hf O Hf O O Hf O Hf Hf O O Hf O O Hf O O Hf Hf O Hf O O O Hf O Hf O O Hf O Sc O Li Li O O Sc O Li O O O Sc Li Sc", "tags": "0100100000001111101000011001101000111101010101101010101100100110000111101112121222122222222111221122211212211212121112121222111221112121111212211111111111111111", "positions_angstrom": [[1.001, 0.464, 6.209], [0.922, 9.342, 9.911], [0.733, 9.462, 5.582], [10.414, 1.648, 5.868], [2.738, 8.903, 11.828], [9.079, 9.995, 8.546], [3.467, 5.588, 7.421], [7.79, 6.24, 5.221], [2.524, 7.428, 5.596], [0.857, 7.606, 7.534], [3.625, 1.691, 6.673], [9.263, 5.832, 5.804], [9.542, 2.132, 12.182], [4.09, 8.874, 12.719], [7.052, 1.132, 12.154], [7.53, 3.831, 12.07], [7.218, 6.511, 11.566], [1.061, 4.887, 7.77], [0.838, 0.184, 12.15], [0.24, 6.236, 8.164], [2.949, 3.075, 7.159], [9.174, 3.035, 7.9], [0.988, 7.881, 5.931], [8.027, 5.169, 11.288], [2.413, 4.134, 11.176], [4.939, 6.402, 5.273], [7.831, 2.153, 5.843], [0.401, 1.623, 11.473], [0.149, 6.506, 9.726], [4.55, 7.909, 7.353], [4.928, 1.383, 10.546], [6.599, 3.22, 7.9], [0.977, 0.293, 7.815], [2.572, 4.368, 8.034], [8.015, 2.324, 11.654], [0.051, 10.447, 9.067], [0.269, 6.361, 11.33], [7.35, 8.91, 10.381], [10.41, 6.859, 5.211], [5.281, 7.993, 12.071], [3.802, 6.824, 6.388], [7.932, 2.264, 10.036], [9.294, 2.764, 6.277], [8.035, 4.795, 9.684], [5.089, 1.95, 6.005], [6.344, 7.703, 10.902], [2.739, 4.142, 9.591], [7.906, 3.385, 8.878], [1.539, 2.769, 11.437], [3.947, 0.714, 7.906], [4.751, -0.135, 12.821], [9.305, 6.053, 7.428], [-0.002, 1.276, 9.949], [6.349, 5.993, 7.383], [1.549, 5.441, 11.668], [5.41, 1.184, 12.105], [7.565, 9.588, 8.877], [6.233, 4.165, 5.446], [0.381, 7.864, 11.98], [6.339, 5.727, 5.776], [6.504, 0.295, 8.651], [4.946, 0.344, 9.226], [1.205, 9.214, 11.528], [2.498, 0.951, 5.761], [7.126, 8.416, 7.858], [6.422, 2.822, 6.314], [9.533, 4.225, 5.551], [9.51, 5.521, 11.851], [5.641, 7.012, 9.62], [3.83, 4.401, 11.861], [4.461, 9.439, 9.716], [5.906, 7.376, 8.088], [1.7, 2.303, 18.449], [6.898, 4.905, 17.304], [5.759, 5.36, 14.307], [8.684, 6.494, 22.094], [5.253, 7.608, 18.436], [1.68, 7.748, 20.51], [1.599, 8.742, 16.694], [1.684, -0.227, 20.704], [3.433, 9.16, 20.993], [5.183, 7.748, 20.512], [4.315, 4.092, 13.714], [-0.064, 5.344, 22.517], [3.433, 2.537, 22.465], [8.683, 5.021, 20.708], [-0.067, 7.784, 22.466], [5.182, 2.498, 20.508], [6.929, 2.536, 22.464], [6.932, 7.786, 22.469], [3.434, 0.097, 22.518], [3.683, 1.136, 18.507], [3.346, 3.847, 18.891], [0.225, 3.486, 15.463], [3.433, 3.909, 20.993], [-0.067, 9.159, 20.996], [3.215, 5.378, 15.073], [-0.057, 0.566, 15.265], [-0.066, 2.536, 22.462], [6.932, 0.097, 22.523], [1.684, 2.499, 20.508], [8.782, 8.978, 16.852], [4.876, 8.668, 16.759], [3.434, 5.346, 22.52], [3.408, 8.693, 18.862], [8.682, 7.748, 20.512], [5.185, -0.227, 20.704], [1.524, 1.88, 15.213], [3.034, 0.447, 15.118], [5.182, 5.023, 20.705], [-0.088, 6.427, 18.25], [6.933, 9.159, 20.998], [1.708, 0.756, 17.16], [1.685, 6.493, 22.092], [5.48, 2.04, 18.221], [8.455, 3.688, 16.875], [-0.04, -0.318, 16.988], [8.682, -0.228, 20.709], [7.221, 1.066, 18.056], [5.184, 1.244, 22.092], [6.854, 3.615, 18.896], [8.683, 1.244, 22.093], [5.183, 6.494, 22.094], [6.932, 5.347, 22.518], [2.365, 3.11, 16.704], [3.504, -0.225, 16.922], [6.813, 8.868, 18.666], [-0.066, 0.096, 22.519], [1.684, 1.246, 22.091], [-0.076, 8.916, 18.878], [5.289, 0.718, 16.503], [1.532, 7.671, 18.465], [6.932, 3.91, 20.993], [0.121, 3.723, 18.603], [-0.066, 3.91, 20.992], [5.32, 3.524, 16.8], [6.99, 6.35, 18.75], [6.843, 8.454, 15.121], [8.687, 7.534, 18.322], [1.686, 5.024, 20.702], [10.114, 4.862, 16.73], [3.429, 7.787, 22.463], [8.682, 2.498, 20.51], [3.59, 4.644, 17.024], [2.549, 6.336, 17.4], [5.403, 7.167, 15.026], [5.1, 2.298, 13.231], [3.033, 8.985, 8.756], [1.282, 4.57, 14.366], [10.223, 1.155, 18.351], [5.19, 6.118, 16.989], [2.146, 7.094, 15.42], [8.408, 6.224, 16.64], [4.69, 0.984, 14.62], [0.481, 6.196, 15.326], [2.532, 3.087, 13.97], [3.723, 8.122, 14.12], [6.757, 9.768, 16.689], [8.527, 7.69, 15.342], [8.695, 2.384, 18.43]]}, "run_times": ["melt and quench of 2 cells with the learned potential PET-MAD, 64 runs (160 atoms): 2,253 to 5,041 s each on 4 vCPUs (AMD EPYC, Intel Xeon).", "r²SCAN relaxation, 128 runs (160 atoms): 98 to 742 s each on 16 vCPUs (AMD EPYC, Intel Xeon).", "HSE06 single point, 4 runs (160 atoms): 437 to 565 s each on 16 vCPUs (AMD EPYC)."]}